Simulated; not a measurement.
{"formula": "InF3", "space_group": "Pm-3m", "property": "dielectric response", "method": {"name": "r²SCAN perturbation theory, at 0 K", "program": "dft", "known_error": "In our tests against measurements, in r²SCAN, electronic permittivities of main-group and closed-shell compounds were typically 4% too high (65 crystals), and static ones under 20 were 4% off (85, mostly measured at room temperature)."}, "notes": ["The indices and the reflectance, at normal incidence, hold well below the gap and above the vibrations, and the polarisability is by Clausius and Mossotti's relation.", "Tensors have x along a and y in the plane of a and b, and a Born tensor is that of the atom at its site's listed position, with a row for each direction of the field.", "The listed frequencies are harmonic, at Γ and transverse, with each degenerate set given once. Stability away from Γ wasn't calculated.", "The remaining notes are on the crystal's structure and ground state.", "The gap of a halide in r²SCAN is typically 25 to 35% too narrow, by our tests."], "values": {"static_permittivity": 5.43, "electronic_permittivity": 2.02, "ionic_permittivity": 3.4, "refractive_index": 1.42, "principal_refractive_indices": [1.422, 1.422, 1.422], "birefringence": 0.0, "reflectance_below_the_gap": 0.03, "electronic_polarisability_Å3_per_formula_unit": 4.29, "static_permittivity_tensor": [[5.43, 0, 0], [0, 5.43, 0], [0, 0, 5.43]], "electronic_permittivity_tensor": [[2.02, 0, 0], [0, 2.02, 0], [0, 0, 2.02]], "born_charges_e": [{"site": "In", "mean": 3.3}, {"site": "F", "mean": -1.1, "tensor": [[-1.96, 0, 0], [0, -0.67, 0], [0, 0, -0.67]]}], "infrared_active_frequencies_cm-1": [155, 549], "permittivity_that_each_adds": [2.84, 0.57], "other_optical_frequencies_cm-1": [115], "highest_polar_longitudinal_frequency_cm-1": 628}, "measured": ["Measured on InF3 (R-3c): refractive index 1.453 (at 589 nm).", "Measured on InF3 (R-3c): refractive index 1.453 (at 589 nm, only one index listed)."], "structure": {"cell": {"a": 4.136}, "sites": [["In", "1a", 0, 0, 0], ["F", "3d", 0.5, 0, 0]], "relaxed_in": "r²SCAN", "starting_structure": "a calculated one from the Open Quantum Materials Database"}, "ground_state": {"method": "r²SCAN", "program": "dft", "energy_above_hull_meV_per_atom": 18, "magnetic_order": "none"}, "notes_on_the_results": {"notes": ["Of the 3.40 that the ions add to the mean permittivity, 2.84 comes from the vibration at 155 cm⁻¹ (kinetic energy 77% F and 23% In) and 0.57 from that at 549 cm⁻¹ (90% F and 10% In). The polar vibrations' mean frequency, weighted by what each adds and taken over inverse squares, is 169 cm⁻¹.", "The lowest optical vibration's kinetic energy is 100% F, and the highest one's 90% F and 10% In.", "The structure's symmetry forbids piezoelectricity.", "The remaining notes are on the crystal's structure and ground state.", "The crystal's relaxation began in space group R-3m with 4 atoms in the primitive cell, and ended within 0.03 Å of the higher symmetry of space group Pm-3m.", "The crystal lies 18 meV per atom above another structure of this formula, a measured one (COD 1535574) in space group R-3c."]}, "run_times": {"this_property": ["r²SCAN DFPT Γ-point phonons, permittivity and Born charges with their ground state (4 atoms, 128 k-points, further k-points of its own for the field's response): 20 s on 4 vCPUs (Intel Xeon)."]}}